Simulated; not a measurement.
{"formula": "BaPdAuGa2", "space_group": "P4/nmm", "property": "optical response and colour of a metal", "method": {"name": "r²SCAN", "program": "dft", "known_error": "In our tests on 21 metals, its reflectance near 633 nm missed the measured one by 4 percentage points in the median, but by 19 to 28 in copper, TiN and AuAl₂, and in an earlier test by 38 in VN."}, "notes": ["The spectrum is that of independent particles, without local fields or spin–orbit coupling. The free electrons' damping isn't calculated, but taken as 0.1 eV. The transitions between bands are smeared by 0.1 eV, and their lifetimes, which would smooth peaks and dips, are left out.", "A reflectance is a flat surface's at normal incidence, and the colour is that of its mirror reflection in daylight. They and ε are means over polarisations. The film is free-standing and has that mean ε, and the sunlight is AM1.5G. The sphere is far smaller than the wavelength, and a value for a range is a mean over photon energy. The dip is the lowest clear local minimum from 390 to 750 nm, and its place is only rough.", "r²SCAN puts the filled d bands of Au too high, so any transitions from them begin too low, in a true metal by some tenths of an eV.", "The lowest plasmon is taken as the first energy at which ε₁ rises through zero with an ε₂ under 2, or under 5 if that zero is sharp. The strongest peak of energy loss can lie far higher. Over 8 eV ε₁ often grazes zero, so the plasmon can be many eV wide, and another zero could have counted. Its energy hasn't been tested against measurement."], "values": {"unscreened_plasma_energy_of_free_electrons_eV": 4.37, "least_unscreened_plasma_energy_over_polarisations_eV": 3.35, "polarisation_of_plasmon_and_onset": "across c", "lowest_plasmon_eV": 10.78, "interband_onset_eV": null, "reflectance_percent": {"450 nm": 59, "550 nm": 67, "633 nm": 72, "650 nm": 71}, "permittivity_at_633_nm": {"ε1": -14, "ε2": 15}, "dip_in_reflectance": {"wavelength_nm": 720, "reflectance_percent": 67}, "interband_ε2": {"0.5 eV": 79, "0.75 eV": 55, "1 eV": 40, "1.25 eV": 30, "1.5 eV": 24, "2 eV": 13, "3 eV": 5.6, "5 eV": 5.1}, "plasmonic_quality_−ε1/ε2_at_633_nm": 0.98, "colour_CIELAB": {"L*": 86, "a*": -2, "b*": 7, "C*": 7}, "sunlight_absorbed_by_an_opaque_piece_percent": 31, "daylight_through_a_10_nm_film_percent": 32, "width_of_hyperbolic_range_eV": 0.0, "absorption_of_a_small_sphere_in_water_um2_per_um3": {"400 to 700 nm": 28, "700 to 1350 nm": 4.4}, "mean_interband_ε2_from_800_to_2500_nm": 43}, "structure": {"origin_choice": 2, "cell": {"a": 4.603, "c": 10.409}, "sites": [["Ba", "2c", 0.25, 0.25, 0.2525], ["Pd", "2c", 0.25, 0.25, 0.6176], ["Au", "2a", 0.75, 0.25, 0], ["Ga", "2b", 0.75, 0.25, 0.5], ["Ga", "2c", 0.25, 0.25, 0.8703]], "relaxed_in": "r²SCAN", "starting_structure": "a calculated one from the Open Quantum Materials Database"}, "ground_state": {"method": "r²SCAN", "program": "dft", "energy_above_hull_meV_per_atom": 62, "magnetic_order": "none"}, "notes_on_the_results": {"notes": ["The free electrons' plasma energy is 4.37 eV (4.8 across c and 3.4 along c). The plasmon is given for light polarised across c, where the crystal conducts best. That polarisation's ε₁ first rises through zero at 4.36 eV, but with an ε₂ of 4.7 that is too damped to count as a plasmon. With such a loss a zero counts only if its width is under a fifth of its energy, and this one's width is 2.87 eV. The lowest zero that is sharp, or has little loss, is the plasmon at 10.78 eV.", "Up to 8 eV, the mean ε₂ of the transitions between bands has a local peak of 5.7 at 5.6 eV. For light polarised across c, the ε₂ of the transitions between bands is already over 1 at 0.3 eV, the lowest energy that is looked at, so no onset is given. A clear window, in which it stays under 1 just above the plasmon, is looked for only where the plasmon lies under 5 eV.", "At 633 nm, depending on the polarisation, it reflects 69% across c and 77% along c, a contrast of 8 points.", "The absorption of a small sphere of it in water has no strong, clear peak between 0.5 and 5 eV, but rises to 65 μm² per μm³ by 5 eV. The sphere's plasmon needs ε₁ near −3.5 and a small ε₂.", "From 3.60 eV to 4.35 eV, ε₁ is negative for one polarisation and positive for another, and that is the widest of several such stretches. But to count as hyperbolic it has to be larger in size than ε₂ in both, and no such range is 0.05 eV wide. Within that stretch it comes nearest at 3.84 eV, where ε is −1.2 + 4.9i across c and 1.0 + 4.2i along c."]}, "run_times": {"this_property": ["r²SCAN single point with independent-particle optics (10 atoms, 294 k-points, 147-point k-mesh for the optics, 161 bands, k·p interpolation between the k-points): 3.2 min on 4 vCPUs (Intel Xeon)."]}}